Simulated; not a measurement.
{"formula": "Y4Rh9Si5", "space_group": "R-3m", "property": "plasma frequency and Fermi velocity", "method": {"name": "r²SCAN", "program": "The DFT code and BoltzTraP2 26.3.1", "known_error": "In our tests on 28 metals, its plasma frequencies missed the measured ones by 13% in the median and were mostly too high, most of all in the magnets Fe and FeSn, at 1.7 and 2.6 times the measured."}, "notes": ["BoltzTraP2 interpolated the bands from 540 irreducible k-points. The sums over the Fermi surface are at 300 K, without spin–orbit coupling. The plasma frequency is Drude's, unscreened. All electrons are taken to have one mean free path λ, which isn't calculated. Correlations that make electrons heavier are left out."], "structure": {"cell": {"a": 5.507, "c": 33.471}, "sites": [["Y", "6c", 0, 0, 0.3512], ["Y", "6c", 0, 0, 0.4489], ["Rh", "9d", 0.5, 0, 0.5], ["Rh", "18h", 0.1663, 0.8337, 0.9414], ["Si", "3a", 0, 0, 0], ["Si", "6c", 0, 0, 0.1118], ["Si", "6c", 0, 0, 0.2216]], "relaxed_in": "r²SCAN", "starting_structure": "a calculated one from the Materials Project"}, "values": {"plasma_frequency_eV": 3.32, "rms_fermi_velocity_1e5_m_per_s": 4.08, "resistivity_times_mean_free_path_1e-16_ohm_m2": 20.5, "lowest_plasma_frequency_eV": 2.27, "highest_plasma_frequency_eV": 4.77, "resistivity_times_mean_free_path_along_best_axis_1e-16_ohm_m2": 11.8, "resistivity_times_mean_free_path_along_worst_axis_1e-16_ohm_m2": 32.3}, "ground_state": {"method": "r²SCAN", "program": "dft", "energy_above_hull_meV_per_atom": 27, "magnetic_order": "none"}, "notes_on_the_results": {"notes": ["The plasma frequency is 2.27 eV in the ab plane and 4.77 along c, with a root mean square of 3.32. On their own k-mesh, these sums have 0.41 states per eV and atom at the Fermi level.", "The resistivity times λ is 32.3 × 10⁻¹⁶ Ω m² in the ab plane and 11.8 along c, with a harmonic mean of 20.5."]}, "run_times": {"this_property": ["r²SCAN single point with band energies, 7 runs (18 atoms, 196 k-points): from 10 s (bands at 42 k-points) to 38 s (bands at 540 k-points) on 16 vCPUs (AMD EPYC), summing to 2.9 min.", "BoltzTraP2, band interpolation and Boltzmann transport, 4 runs (18 atoms, 8 bands): from 3 s (42 irreducible k-points) to 9 s (540 irreducible k-points) on 4 vCPUs (AMD EPYC), summing to 20 s.", "Together these used 48 vCPU-minutes."]}}